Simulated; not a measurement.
{"material": "amorphous Hf₆₅Zr₁₉Y₁₁Ti₅ oxide", "nominal_atomic_percent": {"Hf": 22.07, "O": 66.04, "Ti": 1.7, "Y": 3.74, "Zr": 6.45}, "how_its_cells_were_made": "The learned potential PET-MAD-S 1.6 cooled 6 melts of about 100 atoms (starting temperature 4200 to 4500 K) at 92 to 290 K/ps, with its pressure corrected to DFT's, to 45% of their starting temperature, and then to 300 K in a few ps. VASP, in r²SCAN+rVV10 without spin, then relaxed each glass's atoms and volume at 0 K. Springs kept the hot anions from pairing. So fast a quench leaves more disorder than a real glass has, and the composition may really crystallise or unmix.", "cell": "Number 2 of 6. One cell's values scatter about the glass's.", "atoms_in_the_cell": {"Hf": 22, "O": 66, "Ti": 1, "Y": 4, "Zr": 7}, "structure": {"method": "A learned potential's quench, last relaxed in r²SCAN+rVV10 by our DFT code.", "cubic_cell_side_angstrom": 10.789, "positions_angstrom": {"Hf": [[2.91, 10.62, 9.65], [5.72, 1.98, 10.02], [4.15, 4.94, 8.98], [0.73, 2.91, 4.32], [2.58, 10.54, 4.8], [7.67, 10.15, 10.01], [0.1, 1.39, 9.9], [10.11, 8.34, 1.55], [8.28, 1.58, 7.81], [0.91, 7.39, 4.57], [2.46, 2.95, 0.88], [6.13, 5.47, 5.77], [3.35, 4.68, 4.61], [6.71, 2.43, 4.47], [4.1, 2.39, 6.96], [6.36, 7.4, 8.49], [9.15, 4.82, 6.34], [9.3, 7.29, 9.3], [4.95, 0.22, 2.05], [4.77, 8.04, 0.48], [9.42, 10.73, 4.54], [5.31, 4.47, 1.65]], "O": [[5.14, 3.52, 5.6], [6.24, 8.73, 10.12], [5.23, 5.25, 3.79], [5.26, 3.2, 8.47], [8.83, 7.29, 2.82], [0.67, 0.75, 4.44], [2.22, 5.91, 9.03], [5.23, 8.97, 2.37], [7.82, 2.14, 9.92], [7.65, 6.19, 9.65], [4.44, 1.98, 0.92], [3.95, 0.56, 6.14], [3.81, 4.37, 0.08], [10.59, 6.83, 0.04], [1.37, 4.83, 3.94], [9.86, 3.32, 3.24], [1.93, 0.9, 0.3], [2.98, 3.93, 7.56], [4.06, 1.14, 8.86], [6.68, 0.45, 0.73], [3.08, 0.2, 2.86], [6.94, 1.41, 6.22], [6.67, 0.45, 8.6], [4.18, 6.27, 5.79], [9.41, 0.1, 9.02], [9.59, 0.55, 6.51], [8.86, 8.72, 0.08], [9.99, 9.97, 2.73], [10.75, 3.63, 6.15], [6.59, 3.18, 2.55], [8.31, 1.37, 3.76], [3.41, 4.24, 2.5], [9.96, 2.74, 8.76], [4.73, 6.79, 9.65], [2.91, 6.68, 3.65], [0.62, 6.91, 2.51], [1.16, 4.66, 1.21], [1.44, 2.21, 2.45], [2.84, 7.16, 0.83], [2.65, 2.81, 5.2], [9.09, 4.14, 0.63], [5.27, 8.55, 7.26], [0.17, 8.23, 8.55], [9.82, 5.49, 8.28], [7.96, 3.62, 7.57], [1.19, 0.28, 8.56], [10.17, 1.06, 0.93], [1.76, 6.84, 6.24], [5.67, 5.61, 7.73], [5.61, 0.78, 3.86], [6.33, 3.94, 10.7], [5.4, 6.5, 1.67], [10.19, 8.78, 5.49], [8.09, 8.62, 8.35], [2.86, 8.72, 8.87], [1.44, 3.01, 9.93], [1.82, 9.55, 6.46], [4.01, 8.95, 4.99], [7.8, 9.59, 4.89], [7.85, 6.49, 6.56], [6.44, 7.3, 4.73], [4.04, 9.95, 0.37], [1.51, 9.14, 3.73], [9.97, 6.18, 4.93], [0.98, 9.27, 0.69], [7.67, 4.25, 5.02]], "Ti": [[2.18, 5.86, 2.04]], "Y": [[0.9, 4.22, 8.21], [9.98, 5.19, 2.32], [5.88, 10.22, 5.88], [8.47, 2.23, 1.64]], "Zr": [[8.21, 4.19, 9.63], [3.29, 8.02, 6.8], [1.6, 7.51, 10.0], [4.82, 7.4, 3.62], [8.45, 7.65, 4.81], [1.07, 0.12, 2.1], [10.78, 9.86, 7.39]]}}, "density": {"method": "The volume that VASP's r²SCAN+rVV10 gave after the learned potential's quench.", "known_error": "It was 4% from the measured density (root mean square) in 45 oxide glasses and dense films.", "g_per_cm3": 7.97}, "thermal_conductivity": {"method": "Calculated by the harmonic theory of Allen and Feldman, in r²SCAN+rVV10 without spin, by our plane-wave PAW DFT code. That relaxed the cell's atoms again at its volume, to 0.003 eV/Å, and found its force constants by perturbation theory, at 500 eV and Γ. They were interpolated to 4×4×4 wavevectors, with the long-ranged forces of the Born charges. A mode's diffusivity sums its couplings to the others by the heat flux, and we gave that sum's delta function a Gaussian's standard deviation of 1.1 meV, which is four spacings of the lower half of the modes. The modes have Bose–Einstein statistics, and the structure is frozen at every temperature. Anharmonicity, the long free paths of sound waves, any electrons' heat and a film's interfaces are left out.", "known_error": "It usually reads low, and it failed its check on films. For about 55 bulk oxide glasses at room temperature, it gave a median 0.8 of the measured value, and 0.65 to 1.1 for eight in ten. About a quarter of those were measured as diffusivities, which we multiplied by our own heat capacities. For 19 oxide and nitride films the median was 0.8 too, but that range was 0.5 to 1.6, and it predicted the changes between one laboratory's films no better than assuming none. In–Zn and In–Ga–Zn oxides read 0.45 to 0.75, and no oxide of Hf or Zr could be checked. Other temperatures are nearly unchecked, and the cold values can be much lower still, as Si₃N₄'s was at 100 K.", "at_300_k_w_per_m_k": 0.885, "along_x_y_and_z_at_300_k_w_per_m_k": [0.901, 0.856, 0.899], "by_temperature_w_per_m_k": {"100 K": 0.435, "150 K": 0.606, "200 K": 0.732, "250 K": 0.822, "300 K": 0.885, "400 K": 0.964, "500 K": 1.01, "600 K": 1.03}}, "dielectric_response": {"method": "Perturbation theory in r²SCAN+rVV10 by our DFT code, on a shifted 2×2×2 mesh, with the ions' part from the harmonic modes at Γ. One soft mode can dominate that part in a cell.", "known_error": "These weren't themselves checked against measurements. In 356 oxide cells both constants were a median 2% above those of a method in VASP, whose static constant erred by about 25% against measured oxides. That one was 1.6 to 1.8 times too high for five of nine films with much La or Zr, and only 0.4 to 0.6 of the four highest measured constants, those of Nb₂O₅, SrTa₂O₆, LaLuO₃ and a bismuth borate.", "electronic_dielectric_constant": 4.41, "static_dielectric_constant": 21.2, "mean_born_charges_e": {"Hf": 5.04, "O": -2.53, "Ti": 4.62, "Y": 3.97, "Zr": 5.13}}, "notes_on_the_results": {"remarks": ["1 of the 6 melts showed Bragg peaks at first, and ended amorphous only when cooled again, faster."]}, "run_times": ["r²SCAN+rVV10 relaxation, perturbation theory with a field and Allen–Feldman sums in our DFT code (100 atoms): 585 s on 16 vCPUs (AMD EPYC)."]}